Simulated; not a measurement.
{"formula": "Y2Mn3RuGe4", "space_group": "P-4m2", "property": "relaxed structure and formation energy", "method": {"name": "r²SCAN", "program": "dft", "known_error": "On magnetic metals in our tests, it missed measured formation enthalpies by 0.08 eV per atom and volumes by 2% on average. Its competing phases and elements may have used any of our builds. Put on one zero, their energies agreed within 0.13 meV per atom in nine of ten, but about one magnetic run in fifty ended in another state."}, "notes": ["A learned potential took the relaxation's first steps, and DFT finished it. No distortion of lower symmetry was looked for, except any that an order of spins or orbitals brings, so the crystal may be unstable against one.", "The hull is built from a list of measured and predicted phases of these elements, in the same method. Most of those were relaxed by a learned potential and then loosely by DFT, which in a few left the potential's cell as it was.", "In our tests the cohesive energies of 22 transition metals missed by 0.4 eV per atom on average, and a compound carries its elements' errors in proportion.", "The states at the Fermi level are averaged over about 0.1 eV.", "A label such as Mn1 counts that element's sites, in the structure's order.", "Our list of phases has no other structure of this formula, so none was compared.", "r²SCAN can give a metal moments that are too large, or that the real one lacks, and can choose the wrong order."], "structure": {"cell": {"a": 4.058, "c": 10.762}, "sites": [["Y", "2g", 0, 0.5, 0.2571], ["Mn", "1a", 0, 0, 0], ["Mn", "1b", 0.5, 0.5, 0], ["Mn", "1c", 0.5, 0.5, 0.5], ["Ru", "1d", 0, 0, 0.5], ["Ge", "2g", 0, 0.5, 0.63], ["Ge", "2g", 0, 0.5, 0.863]], "relaxed_in": "r²SCAN", "before_relaxation": {"source": "a calculated one, made by putting other elements into a structure from the Materials Project or the Crystallography Open Database and relaxing it with the learned potential PET-OMat", "space_group": "P-4m2", "cell": {"a": 4.003, "c": 10.743}, "sites": [["Y", "2g", 0, 0.5, 0.2503], ["Mn", "1a", 0, 0, 0], ["Mn", "1b", 0.5, 0.5, 0], ["Mn", "1c", 0.5, 0.5, 0.5], ["Ru", "1d", 0, 0, 0.5], ["Ge", "2g", 0, 0.5, 0.6328], ["Ge", "2g", 0, 0.5, 0.8717]]}}, "values": {"formation_energy_eV_per_atom": -0.639, "energy_above_hull_meV_per_atom": 0, "cohesive_energy_eV_per_atom": 4.61, "band_gap_eV": 0.0, "states_at_fermi_level_per_eV_per_atom": 0.31, "unenhanced_sommerfeld_coefficient_mJ_per_K2_per_mol_of_atoms": 0.72, "density_g_per_cm3": 6.88, "volume_Å3_per_atom": 17.72, "magnetic_order": "ferrimagnetic", "kind_of_order_is_decided_in_this_method": true, "net_moment_μB_per_formula_unit": 3.11, "dimensions_of_bonding": 3, "is_polar": false, "nearest_neighbours_Å": {"Mn–Ge": 2.46, "Ru–Ge": 2.46, "Y–Ge": 3.12}, "neighbours": {"Y": "8 Ge (4 at 3.12 and 4 at 3.15 Å), 6 Mn (2 at 3.31 and 4 at 3.43 Å) and 2 Ru at 3.31 Å", "Mn1 and Mn2": "4 Ge at 2.51 Å, 4 Mn at 2.87 Å and 4 Y at 3.43 Å", "Mn3": "4 Ge at 2.46 Å, 4 Ru at 2.87 Å and 4 Y at 3.31 Å", "Ru": "4 Ge at 2.46 Å, 4 Mn at 2.87 Å and 4 Y at 3.31 Å", "Ge1": "2 Mn at 2.46 Å, 2 Ru at 2.46 Å, 1 Ge at 2.51 Å and 4 Y at 3.12 Å", "Ge2": "4 Mn at 2.51 Å, 1 Ge at 2.51 Å and 4 Y at 3.15 Å"}, "lowest_mixture_of_other_formulas": [{"formula": "YMn2Ge2", "space_group": "I4/mmm", "share_of_atoms": 0.5, "formation_energy_eV_per_atom": -0.588, "structure_is_from": "the Materials Project"}, {"formula": "YMnRuGe2", "space_group": "I-4m2", "share_of_atoms": 0.5, "formation_energy_eV_per_atom": -0.678, "structure_is_from": "Alexandria"}], "energy_above_that_mixture_meV_per_atom": -6}, "notes_on_the_results": {"notes": ["The formation energy is relative to hcp Y (ferromagnetic in r²SCAN, unlike the real metal; the moments lower that metal by about 40 meV per Y atom), antiferromagnetic δ-Mn (lower in r²SCAN than its usual form), hcp Ru and diamond Ge."]}, "run_times": {"relaxation_and_ground_state": ["r²SCAN single point, 7 runs (10 atoms, spin-polarised): from 21 s (64 k-points) to 64 s (486 k-points) on 4 vCPUs (AMD EPYC), summing to 4.7 min.", "r²SCAN single point, 9 runs (20 atoms, 128 k-points, spin-polarised, light settings): 30 to 45 s each on 16 vCPUs (AMD EPYC), summing to 5.4 min.", "r²SCAN relaxation, 2 runs (10 atoms, 256 k-points, spin-polarised): 21 s (5 steps) and 38 s (7 steps) on 16 vCPUs (AMD EPYC).", "r²SCAN single point with band energies (10 atoms, 486 k-points, bands at 126 k-points, spin-polarised): 32 s on 16 vCPUs (AMD EPYC).", "Together these used 2.2 vCPU-hours."]}}